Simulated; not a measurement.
{"formula": "Ba2CuSi2O7", "space_group": "C2/c", "property": "phonon spectrum", "method": {"name": "harmonic phonons by finite displacements in r²SCAN", "program": "Our DFT code for the forces and phonopy 4.13 for the interpolation, with our own scripts for the force constants and sums", "known_error": "In our tests of r²SCAN, 11 of 136 crystals with a measured structure had an imaginary mode, and in 7 crystals whose lowest mode was at 20i to 73i cm⁻¹, VASP's lay within 9 cm⁻¹ of it."}, "notes": ["The force constants are from frozen waves at 6 distinct wavevectors, on a superlattice that is at least 13 Å across.", "The LO–TO splitting is from Born charges and ε∞ found by perturbation theory in our DFT code with PBEsol+U, on the crystal as relaxed in PBEsol+U, with a U of 7 eV on Cu, so the longitudinal modes and the highest frequency are less sure than the rest.", "The optical frequencies at Γ are without the shift of the longitudinal modes.", "The zone's boundary is listed only where a wave doubles the cell.", "The dispersion's lines are in the reciprocal axes of the conventional cell, and run from Γ up to the wave that doubles the primitive cell. A point with * is interpolated, which is least sure for the lowest branches, and can make a real mode imaginary. At ζ = 0 the longitudinal modes have their shift for that direction.", "A negative frequency is an imaginary one.", "Wavevectors q are in the reciprocal axes of the conventional cell. After ≡ comes the shortest equivalent one.", "The remaining notes are on the crystal's structure and ground state.", "A real form can lie above another if it is made at high pressure or temperature. DFT can also misrank two forms, as r²SCAN puts rutile above anatase, and hcp Co above bcc.", "r²SCAN can choose the wrong magnetic order, or give one to a crystal that really has none."], "caution": "Some of these results are doubtful; see the notes after them.", "structure": {"cell": {"a": 8.64, "b": 10.428, "c": 8.48, "beta": 109.4}, "sites": [["Ba", "8f", 0.23, 0.0433, 0.4692], ["Cu", "4e", 0, 0.7419, 0.25], ["Si", "8f", 0.1155, 0.2679, 0.1421], ["O", "4e", 0, 0.3258, 0.25], ["O", "8f", 0.0494, 0.3432, 0.9648], ["O", "8f", 0.1006, 0.1147, 0.1317], ["O", "8f", 0.2026, 0.1807, 0.7486]], "relaxed_in": "r²SCAN", "starting_structure": "a calculated one from the Materials Project"}, "values": {"has_imaginary_modes": true, "most_imaginary_frequency_cm-1": -40, "most_imaginary_at": "q = (1, 0, 0) ≡ (0, 1, 0)", "highest_frequency_cm-1": 1042, "optical_frequencies_at_gamma_cm-1": [-27, 65, 70, 79, 80, 82, 84, 84, 91, 98, 104, 107, 108, 110, 115, 122, 140, 152, 163, 164, 165, 178, 180, 181, 185, 213, 215, 234, 235, 260, 264, 272, 281, 290, 318, 330, 341, 378, 402, 403, 424, 438, 446, 448, 470, 476, 476, 503, 511, 528, 529, 537, 547, 634, 648, 824, 825, 906, 906, 909, 914, 922, 948, 952, 976, 980, 986, 993, 1000], "highest_longitudinal_frequency_at_gamma_cm-1": 1042, "frequencies_at_zone_boundary_cm-1": {"q = (1, 0, 0) ≡ (0, 1, 0)": [-40, 59, 59, 66, 70, 72, 73, 79, 82, 87, 88, 93, 98, 101, 107, 109, 124, 124, 130, 138, 139, 143, 170, 173, 182, 184, 185, 186, 201, 218, 237, 258, 267, 268, 268, 282, 288, 305, 325, 331, 379, 400, 411, 431, 439, 441, 445, 475, 477, 478, 499, 510, 523, 540, 541, 558, 640, 651, 826, 827, 902, 905, 910, 911, 926, 948, 951, 979, 984, 992, 1002, 1041], "q = (1/2, 1/2, 1/2)": [-18, 62, 65, 68, 71, 72, 74, 77, 84, 89, 95, 96, 101, 113, 115, 118, 140, 142, 147, 156, 157, 157, 163, 170, 184, 185, 199, 201, 215, 216, 218, 228, 240, 250, 259, 260, 306, 311, 318, 356, 389, 409, 410, 411, 439, 449, 451, 476, 478, 480, 500, 501, 530, 543, 547, 553, 635, 650, 840, 864, 898, 899, 906, 908, 925, 947, 968, 976, 995, 998, 1002, 1008], "q = (0, 0, 1/2)": [43, 43, 51, 51, 66, 66, 80, 80, 89, 89, 93, 93, 94, 94, 114, 114, 129, 129, 129, 129, 159, 159, 168, 168, 172, 172, 193, 193, 210, 210, 239, 239, 257, 257, 272, 272, 311, 311, 336, 336, 395, 395, 426, 426, 449, 449, 454, 454, 472, 472, 513, 513, 533, 533, 545, 545, 641, 641, 834, 834, 900, 900, 921, 921, 943, 943, 979, 979, 990, 990, 999, 999], "q = (1/2, 1/2, 0)": [43, 56, 62, 66, 76, 77, 79, 81, 87, 88, 99, 104, 106, 107, 112, 114, 118, 128, 133, 134, 148, 161, 163, 168, 182, 187, 195, 198, 208, 217, 226, 229, 246, 256, 273, 274, 305, 314, 327, 336, 385, 388, 420, 424, 431, 442, 468, 472, 478, 482, 503, 518, 526, 529, 544, 551, 643, 644, 835, 836, 898, 900, 919, 920, 943, 944, 956, 974, 983, 992, 1012, 1016], "q = (1, 0, 1/2) ≡ (0, 1, 1/2)": [52, 52, 66, 66, 75, 75, 77, 77, 86, 86, 105, 105, 110, 110, 114, 114, 120, 120, 130, 130, 143, 143, 170, 170, 176, 176, 178, 178, 216, 216, 239, 239, 257, 257, 275, 275, 303, 303, 332, 332, 394, 394, 423, 423, 439, 439, 457, 457, 471, 471, 508, 508, 531, 531, 553, 553, 644, 644, 836, 836, 901, 901, 915, 915, 934, 934, 967, 967, 996, 996, 1012, 1012]}, "dispersion_cm-1": {"(ζ, 0, 0)": {"ζ = 0": [-27, 0, 0, 0, 65, 70, 79, 81, 82, 84, 85, 91, 98, 107, 108, 110, 115, 121, 122, 140, 152, 163, 164, 165, 179, 181, 185, 194, 213, 215, 234, 235, 260, 272, 280, 290, 292, 318, 330, 341, 378, 403, 403, 424, 446, 448, 470, 476, 476, 480, 508, 511, 528, 529, 537, 547, 634, 648, 825, 837, 906, 909, 914, 922, 937, 952, 976, 978, 986, 989, 993, 1000], "ζ = 1/2*": [41, 49, 69, 72, 73, 76, 81, 82, 87, 90, 93, 99, 108, 109, 111, 115, 122, 127, 133, 133, 146, 164, 168, 170, 181, 186, 194, 196, 209, 212, 226, 233, 246, 257, 272, 274, 302, 314, 327, 335, 386, 387, 420, 423, 432, 440, 468, 471, 479, 486, 507, 514, 525, 531, 548, 550, 643, 645, 835, 837, 897, 900, 918, 921, 942, 945, 957, 978, 985, 998, 999, 1016], "ζ = 1": [-40, 59, 59, 66, 70, 72, 73, 79, 82, 87, 88, 93, 98, 101, 107, 109, 124, 124, 130, 138, 139, 143, 170, 173, 182, 184, 185, 186, 201, 218, 237, 258, 267, 268, 268, 282, 288, 305, 325, 331, 379, 400, 411, 431, 439, 441, 445, 475, 477, 478, 499, 510, 523, 540, 541, 558, 640, 651, 826, 827, 902, 905, 910, 911, 926, 948, 951, 979, 984, 992, 1002, 1041]}, "(0, ζ, 0)": {"ζ = 0": [-27, 0, 0, 0, 65, 72, 79, 79, 82, 84, 85, 91, 98, 104, 108, 109, 110, 115, 126, 140, 163, 164, 165, 178, 180, 181, 185, 204, 215, 225, 234, 244, 260, 264, 272, 281, 290, 319, 330, 341, 378, 402, 403, 428, 438, 448, 453, 470, 476, 477, 503, 511, 528, 537, 538, 547, 640, 648, 824, 825, 906, 907, 909, 914, 922, 948, 952, 980, 986, 987, 1000, 1042], "ζ = 1/2*": [-37, 36, 42, 57, 70, 77, 77, 81, 82, 86, 87, 90, 100, 102, 104, 105, 112, 117, 129, 140, 145, 153, 166, 172, 182, 183, 184, 200, 214, 216, 239, 250, 260, 267, 269, 283, 289, 313, 331, 334, 379, 401, 405, 431, 439, 441, 450, 476, 477, 478, 502, 510, 523, 539, 539, 553, 639, 650, 824, 827, 904, 905, 910, 911, 924, 949, 951, 980, 985, 986, 1004, 1042], "ζ = 1": [-40, 59, 59, 66, 70, 72, 73, 79, 82, 87, 88, 93, 98, 101, 107, 109, 124, 124, 130, 138, 139, 143, 170, 173, 182, 184, 185, 186, 201, 218, 237, 258, 267, 268, 268, 282, 288, 305, 325, 331, 379, 400, 411, 431, 439, 441, 445, 475, 477, 478, 499, 510, 523, 540, 541, 558, 640, 651, 826, 827, 902, 905, 910, 911, 926, 948, 951, 979, 984, 992, 1002, 1041]}, "(0, 0, ζ)": {"ζ = 0": [-27, 0, 0, 0, 65, 70, 79, 80, 82, 84, 89, 91, 98, 104, 107, 108, 115, 121, 124, 140, 152, 163, 164, 165, 178, 181, 185, 197, 213, 215, 234, 235, 260, 268, 272, 290, 307, 318, 330, 341, 378, 403, 424, 430, 443, 446, 448, 470, 476, 476, 503, 511, 529, 537, 541, 547, 634, 648, 825, 832, 906, 909, 914, 922, 939, 952, 976, 979, 986, 989, 993, 1000], "ζ = 1/4*": [17, 27, 37, 53, 66, 67, 72, 81, 83, 84, 91, 92, 100, 106, 108, 110, 114, 116, 143, 143, 147, 161, 163, 165, 178, 184, 188, 195, 200, 219, 233, 236, 257, 267, 271, 289, 296, 326, 326, 340, 386, 399, 428, 428, 446, 446, 450, 464, 473, 474, 507, 513, 532, 538, 539, 548, 636, 646, 829, 833, 901, 906, 918, 921, 940, 948, 978, 979, 988, 990, 996, 1001], "ζ = 1/2": [43, 43, 51, 51, 66, 66, 80, 80, 89, 89, 93, 93, 94, 94, 114, 114, 129, 129, 129, 129, 159, 159, 168, 168, 172, 172, 193, 193, 210, 210, 239, 239, 257, 257, 272, 272, 311, 311, 336, 336, 395, 395, 426, 426, 449, 449, 454, 454, 472, 472, 513, 513, 533, 533, 545, 545, 641, 641, 834, 834, 900, 900, 921, 921, 943, 943, 979, 979, 990, 990, 999, 999]}}, "density_of_states": {"bin_width_cm-1": 100, "percent_of_modes": [16, 22, 12, 7, 12, 8, 3, 0, 4, 13, 3], "percent_imaginary": 0.2}, "mean_frequency_cm-1": null, "zero_point_energy_meV_per_atom": null, "vibrational_entropy_J_per_K_mol_atoms": null, "isochoric_heat_capacity_J_per_K_mol_atoms": null}, "ground_state": {"method": "r²SCAN", "program": "our DFT code", "energy_above_hull_meV_per_atom": 34, "magnetic_order": "antiferromagnetic"}, "notes_on_the_results": {"notes": ["There are imaginary modes at 3 of the 6 wavevectors that were calculated. The lowest calculated mode is 40i cm⁻¹ at the zone-boundary point q = (1, 0, 0) ≡ (0, 1, 0). It has 67% of its kinetic energy on O and 23% on Cu. O moves furthest. So the crystal would distort at 0 K, unless zero-point motion prevents it. Heat can make such a structure stable, which harmonic phonons can't show.", "The sums over the modes don't count as values, since they need every mode to be real. With every imaginary mode, which is 0.2% of all, taken as a real one of the same size, the sums over the zone give a mean frequency of 395 cm⁻¹, a zero-point energy of 73.4 meV per atom, and at 298 K an entropy of 22.4 and a heat capacity of 18.1 J/(K·mol of atoms). The lowest gap in the spectrum runs from 356 to 378 cm⁻¹.", "The forces are those of its calculated antiferromagnetic order at 0 K.", "The remaining notes are on the crystal's structure and ground state.", "Another structure of this formula, a measured one (COD 9014399) in space group P-42_1m, lies 10 meV per atom below the crystal.", "Without a U, the gap in r²SCAN of a compound with moments on an open d shell can be several times too narrow."]}, "run_times": {"this_property": ["Our DFT code, r²SCAN single point, 170 runs (spin-polarised): from 23 s (24 atoms, 96 k-points) to 3.3 min (48 atoms, 48 k-points) on 16 vCPUs (AMD EPYC), summing to 4.4 h.", "Our DFT code, PBEsol+U single point, 4 runs (24 atoms, spin-polarised): from 13 s (18 k-points, light settings) to 40 s (30 k-points) on 4 vCPUs (AMD EPYC), summing to 1.7 min.", "Our DFT code, PBEsol+U single point (24 atoms, 120 k-points, spin-polarised): 28 s on 16 vCPUs (AMD EPYC).", "Our DFT code, PBEsol+U search for the lowest filling of the orbitals, 2 runs (24 atoms, 8 k-points, spin-polarised, light settings): 21 to 45 s each on 4 vCPUs (AMD EPYC).", "Our DFT code, PBEsol+U relaxation (24 atoms, 30 k-points, spin-polarised, 6 steps): 27 s on 16 vCPUs (AMD EPYC).", "Our DFT code, PBEsol+U single point with band energies, 2 runs (24 atoms, 120 k-points, spin-polarised): 39 s (bands at 27 k-points) and 61 s (bands at 72 k-points) on 16 vCPUs (AMD EPYC).", "Our DFT code, PBEsol+U DFPT permittivity and Born charges with their ground state (24 atoms, 45 k-points, 96-point k-mesh for the field's response in a reduced basis, spin-polarised): 6.3 min on 16 vCPUs (AMD EPYC).", "phonopy, phonon spectrum and thermal properties from given force constants (24 atoms): 9 s on 4 vCPUs (AMD EPYC).", "phonopy, phonon density of states from given force constants (24 atoms): 4 s on 4 vCPUs (AMD EPYC).", "phonopy, phonon dispersion from given force constants (24 atoms): 2 s on 4 vCPUs (AMD EPYC).", "Together these used 73 vCPU-hours."]}}